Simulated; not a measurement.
{"formula": "Ca2SiB2O7", "space_group": "P-42_1m", "property": "point defect", "of": {"defect": "Ho on Ca's site"}, "method": {"name": "HSE06 supercell at one k-point, with the atoms held where r²SCAN left them after a search in PBEsol, and corrected for its size, with the 4f electrons of Ho held in the core, as many as Ho³⁺ has", "program": "VASP 6.6.1, with our DFT code for the band gap and the permittivities, and pydefect 0.10.1 for the correction", "known_error": "This sort of defect wasn't checked systematically, but donors' levels deeper than 0.1 eV were 0.3 eV from measured ones on average, and anion vacancies' 0.5 eV; any level at which the 4f shell of Ho gains or loses an electron is missing, and so is any charge that needs one."}, "notes": ["Charges from +1 to −3 were calculated, in a supercell of 96 atoms whose images lie 10.0 Å apart. There, at one mean-value k-point, away from Γ, VASP relaxed 20 defect structures with PBEsol, and then, with r²SCAN, the best at each charge that the defect held. A relaxation stops, often at its first step in the second functional, once it is predicted to gain under 4 meV more in the first or 8 meV in the second, and that gain is counted. One that runs out of steps may have up to 50 meV left. The size correction (after Kumagai and Oba) uses a static permittivity of 7.6 to 9.4 by axis.", "VASP then ran HSE06 on six of the defect's structures and on the perfect cell, with the atoms held. Those are the states that were stable in r²SCAN or might become so, and the hybrid hasn't tested any other charge. The valence-band top is the perfect cell's highest level, moved by r²SCAN's step from its k-point to the true top, and the gap of 7.7 eV is HSE06's by our DFT code.", "The 4f electrons of Ho are held in the core, so any band edge, level or trapping that they would bring is left out.", "This Ho has its usual valence at a charge of +1, so at −1 and −3 the last electrons may be trapped on the host's atoms beside it. Only the nearest neighbours are listed, so longer bonds may be left out.", "The remaining notes are on the crystal's structure and ground state.", "The gap in r²SCAN is typically 20 to 30% too narrow, by our tests."], "caution": "Some of these results are doubtful; see the notes after them.", "values": {"host_band_gap_eV": 7.72, "stable_charges": null, "transition_levels": [{"charges": "+1/-1", "above_valence_band_eV": 6.24, "below_conduction_band_eV": 1.49}, {"charges": "-1/-3", "above_valence_band_eV": null, "below_conduction_band_eV": null}]}, "structure": {"cell": {"a": 7.103, "c": 4.806}, "sites": [["Ca", "4e", 0.1604, 0.6604, 0.4895], ["Si", "2a", 0, 0, 0], ["B", "4e", 0.3671, 0.8671, 0.0381], ["O", "2c", 0, 0.5, 0.8413], ["O", "4e", 0.3559, 0.8559, 0.7513], ["O", "8f", 0.0788, 0.1763, 0.813]], "relaxed_in": "r²SCAN", "starting_structure": "a measured one from the Crystallography Open Database"}, "ground_state": {"method": "r²SCAN", "program": "our DFT code", "energy_above_hull_meV_per_atom": 0, "magnetic_order": "none"}, "notes_on_the_results": {"notes": ["The study in r²SCAN has these doubts. At a charge of −3 the last two electrons are bound hardly more deeply, if at all, than a pair that the perfect crystal holds by itself. So they may well be the host's, and that charge isn't counted. Whether a charge more negative than −1 is stable isn't known, since that turns on an energy that this method can't give. The hybrid ran only on its structures, so a level beside a charge of −3 isn't settled here either.", "As the Fermi level rises through the gap, the defect's charge seems to go from +1 to −1, then −3. (+1/−1) lies 6.24 eV above the valence-band top and 1.49 eV below the conduction-band bottom. It takes more than one electron at once (negative U), and there the charge 0 lies 0.52 eV higher. (−1/−3) isn't settled, and came out 6.63 eV above the valence-band top and 1.10 eV below the conduction-band bottom. It takes more than one electron at once (negative U), and there the charge −2 lies 0.44 eV higher.", "At a charge of +1, it has 8 O at 2.26 to 2.54 Å, where Ca had 8 O at 2.33 to 2.58 Å. At a charge of −1, it has 7 O at 2.25 to 2.57 Å, where Ca had 8 O at 2.33 to 2.58 Å (of which 1 O is now 2.84 Å away), and lies 0.3 Å off the site, and one O atom has moved 1.0 Å off its site. At a charge of −3, it has 7 O at 2.17 to 2.70 Å, where Ca had 8 O at 2.33 to 2.58 Å (of which 1 O is now 2.68 Å away), and lies 0.4 Å off the site, and one O atom has moved 1.1 Å towards the defect's site.", "HSE06 often makes so wide a gap too narrow, by a few tenths of an eV or, in the widest, by over 2 eV, so levels may lie further from one edge or both than is given, and one just inside the true gap may be missed."]}, "run_times": {"this_property": ["Our DFT code, r²SCAN single point (24 atoms, 48 k-points): 16 s on 4 vCPUs (Intel Xeon).", "Our DFT code, HSE06 single point with band energies (24 atoms, 36 k-points, bands at 1 k-point): 24 s on 16 vCPUs (AMD EPYC).", "Our DFT code, r²SCAN single point with band energies (24 atoms, 108 k-points, bands at 4 k-points): 21 s on 4 vCPUs (Intel Xeon).", "Our DFT code, r²SCAN DFPT Γ-point phonons, permittivity and Born charges with their ground state (24 atoms, 48 k-points, further k-points of its own for the field's response): 52 s on 16 vCPUs (AMD EPYC).", "pydefect, finite-size charge corrections, 31 runs: 1 to 4 s each on 4 vCPUs, summing to 56 s.", "Its runs, timed or not, include those on the perfect crystal, and the semilocal search for the defect's structures."]}}